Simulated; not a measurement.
{"formula": "NiAu4Zn3", "space_group": "P4/mmm", "property": "plasma frequency and Fermi velocity", "method": {"name": "r²SCAN", "program": "The DFT code and BoltzTraP2 26.3.1", "known_error": "In our tests on 28 metals, its plasma frequencies missed the measured ones by 13% in the median and were mostly too high, most of all in the magnets Fe and FeSn, at 1.7 and 2.6 times the measured."}, "notes": ["BoltzTraP2 interpolated the bands from 2673 irreducible k-points. The sums over the Fermi surface are at 300 K, without spin–orbit coupling. The plasma frequency is Drude's, unscreened. All electrons are taken to have one mean free path λ, which isn't calculated. Correlations that make electrons heavier are left out."], "structure": {"cell": {"a": 3.103, "c": 12.588}, "sites": [["Ni", "1a", 0, 0, 0], ["Au", "2h", 0.5, 0.5, 0.1182], ["Au", "2h", 0.5, 0.5, 0.3716], ["Zn", "1b", 0, 0, 0.5], ["Zn", "2g", 0, 0, 0.2401]], "relaxed_in": "r²SCAN", "starting_structure": "a calculated one from the Alexandria database"}, "values": {"plasma_frequency_eV": 7.34, "rms_fermi_velocity_1e5_m_per_s": 9.48, "resistivity_times_mean_free_path_1e-16_ohm_m2": 9.09, "lowest_plasma_frequency_eV": 7.11, "highest_plasma_frequency_eV": 7.45, "resistivity_times_mean_free_path_along_best_axis_1e-16_ohm_m2": 8.58, "resistivity_times_mean_free_path_along_worst_axis_1e-16_ohm_m2": 10.3}, "ground_state": {"method": "r²SCAN", "program": "dft", "energy_above_hull_meV_per_atom": 53, "magnetic_order": "none"}, "notes_on_the_results": {"notes": ["The plasma frequency is 7.45 eV in the ab plane and 7.11 along c, with a root mean square of 7.34. On their own k-mesh, these sums have 0.35 states per eV and atom at the Fermi level.", "The resistivity times λ is 8.58 × 10⁻¹⁶ Ω m² in the ab plane and 10.3 along c, with a harmonic mean of 9.09."]}, "run_times": {"this_property": ["r²SCAN single point with band energies, 2 runs (8 atoms, 392 k-points): 26 s (bands at 84 k-points) and 42 s (bands at 180 k-points) on 4 vCPUs (Intel Xeon).", "r²SCAN single point with band energies, 8 runs (8 atoms, 392 k-points): from 12 s (bands at 320 k-points) to 59 s (bands at 1,337 k-points) on 16 vCPUs (Intel Xeon), summing to 3.5 min.", "BoltzTraP2, band interpolation and Boltzmann transport, 5 runs (8 atoms, 7 bands): from 15 s (180 irreducible k-points) to 81 s (2,673 irreducible k-points) on 4 vCPUs (Intel Xeon), summing to 2.5 min.", "Together these used 71 vCPU-minutes."]}}